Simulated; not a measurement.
{"title": "CHF₃ breaking the last Si–O back bond of (*O)SiF₃, on α-quartz SiO₂(0001) with 9.7 geminal silanols per nm² (after 1 HF)", "sort": "cleavage of the last back bond", "process": "chemical etching, by neutral molecules or atoms in a vacuum, with no ions, light or solvent", "equation": "(*O)SiF₃ + CHF₃(g) → *OCHF₂ + SiF₄(g)", "notation": "A star marks an atom that is bound to the rest of the solid, a dot a dangling bond, and (g) one molecule or atom in the gas.", "surface": "α-quartz SiO₂(0001) with 9.7 geminal silanols per nm². On the reacting Si atom, F and F took the place of OH and OH. The surface had already been through (*O)₂SiF₂ + HF(g) → (*O)SiF₃ + *OH. Each earlier step gave the lowest such product that a search found, whatever its barrier.", "molecules": ["CHF₃, trifluoromethane"], "series": [{"series": "A molecule breaks one of a surface atom's bonds (the proton's relay: none; the surface: α-quartz SiO₂(0001) with 9.7 geminal silanols per nm²; the site: 1; the bond: to *O (a back bond); the atom's end groups: F₃; the atom's bonds to the solid: 1; the earlier steps: 1 × HF)", "what_changes": "the etchant", "here": "CHF₃"}, {"series": "A molecule breaks one of a surface atom's bonds (the etchant: CHF₃; the proton's relay: none; the atom's end groups: F₃; the atom's bonds to the solid: 1; the earlier steps: 1 × HF; the kind of bond: one to the solid)", "what_changes": "the surface and its site", "here": "α-quartz SiO₂(0001) with 9.7 geminal silanols per nm²; site 1; (*O)SiF₃; bond to *O (a back bond)"}, {"series": "A molecule breaks one of a surface atom's bonds (the etchant: CHF₃; the proton's relay: none; the surface: α-quartz SiO₂(0001) with 9.7 geminal silanols per nm²; the site: 1; the atom's end groups at first: F₂; the kind of bond: one to the solid; the earlier steps' gas: HF)", "what_changes": "the number of earlier steps on that atom", "here": "1, (*O)SiF₃, bond to *O (a back bond)"}], "method": {"slab": "The slab was cut from the bulk crystal, with five planes of Si. Its lowest layers are held at the bulk's places, and their cut bonds are capped with OH. Its top was annealed with the learned potential PET-MAD-S 1.6, and r²SCAN+rVV10 then chose among several forms. For this record DFT relaxed all but the 56 held atoms of the slab's 147 (Si₃₅H₂₇O₈₂F₃), in a periodic cell of 12.88 by 12.88 Å at 120° (1.44 nm²) that is 22.5 Å high. The cell's sides and the held atoms' places were set beforehand, with our DFT code, another plane-wave PAW code.", "dft": "Plane-wave PAW DFT in VASP 6.6.1, with a cutoff of 500 eV, the Γ point alone, Gaussian smearing of 0.01 eV and a dipole correction. Each gas is one molecule in a box, at the same cutoff. The PAW datasets are VASP's C_GW_new, F_GW_new, H_GW, O_GW_new and Si, whose projectors are applied in real space on slabs. Structures were converged on r²SCAN+rVV10's own forces, to 0.03 eV/Å unless a doubt says otherwise, by our optimiser, in which a learned potential only chooses the next point. Each energy is then a single point from a fresh start, with its total moment held at a whole number. Where a closed shell on a slab had orbitals that polarise easily, or a narrow gap, a start with opposed moments was tried too, and a triplet if that won, if the gap was narrow or, in r²SCAN+rVV10, if one atom had filled and empty levels close together. A molecule with a small gap was tried at other total moments. Other methods began from r²SCAN+rVV10's moments, and on a slab kept an open shell's total. The lowest state is given, and that search can miss a lower one. The values in HSE06-D3(BJ), rev-vdW-DF2 and RPBE are such single points on r²SCAN+rVV10's structures, and not those methods' own minima or saddles. RPBE has no dispersion term, so can put a state that dispersion binds, as it does a large adsorbed molecule, far too high. Short launches in RPBE start each run, seed its spins, and print the charges of r²SCAN+rVV10's orbitals, which they then hold still. Their energies and forces, of which VASP can warn, aren't used. HSE06's exact exchange is on VASP's coarser grid (PRECFOCK = Fast), which by an estimate puts about 1% of such cases off by 0.02 to 0.05 eV, or over 10% of a small value.", "search": "Paths were searched with the potential PET-MAD (PET-MAD-S 1.6, learned from r²SCAN without spin), with D3(BJ) added. From 1 choice of reacting atoms it relaxed 240 poses with the bonds half made, tried to climb from 6 of them to saddles, and drove the bonds from 78 other starts, and found 0 paths. A path, or another reaction altogether, may exist. Beside those counts, a second search from 23 new starts, with another learned potential, offered DFT no further path. The lowest product was also sought by a second search, from new starts.", "zero_point_terms": "They are harmonic, from the vibrations of 11 atoms at and around the reacting bonds, with all the others held. DFT's are from central differences of 0.03 Å, which soften the turning of an X–H, so that a free H₂'s or HF's reads up to about 200i cm⁻¹. "}, "known_errors": ["Where 17 saddles from the same search were set against experiments, mostly for small molecules on silicon and metals, r²SCAN+rVV10's energy from the gas was off by 0.38 eV on average (70% of their mean size), and too low in 16. Against seven measured activation energies of eliminations from silanes, halodisilanes and germanes in the gas, r²SCAN+rVV10 with zero-point terms was off by 0.18 eV on average (8%), and missed our mark on the changes between like reactions (0.28 eV off, or about 100% of their mean size). On those molecules ωB97M-V (7%) and CCSD(T) (5%) met our marks. The highest step of one atom's removal didn't predict the measured activation energies of eight whole etches of Si and SiO₂, and missed our mark. Three of those, all by halogens or their atoms, had a stage for which no path to a stable product was found, and the other five were off by 0.8 eV on average (about 80%). These checks, and any counts of repeated searches, are from calculations in our DFT code, another code. The quickest 26 of 28 steps that were searched afresh in both codes had the same sort of outcome, though in one a search found only a part of the path. Their r²SCAN+rVV10 barriers and other energies differed by a mean 0.018 eV (under 2%), and by at most 0.05 eV but for two reaction energies (0.13 and 0.28 eV), whose searches probably found different products. The other 2 weren't compared.", "In a random 44 steps with a whole barrier, a harder search from another seed moved that by a mean 0.04 eV (3%), and lowered no highest saddle by over 0.05 eV, but in two it found only a barrier 0.3 or 0.5 eV (5 or 48%) higher. Of eight with a partial or stray path, it lowered one by 1.05 eV (75% of those barriers' mean). Of 11 with no barrier, it gave a saddle in one. ", "Energies are electronic ones, extrapolated to no smearing, with no zero-point, thermal or entropy terms and no spin–orbit coupling. They hold for this slab and coverage, and the slab's size wasn't varied for this case.", "A surface that earlier steps prepared may not be in its lowest form. "], "reacting_bonds": {"mechanism_searched": "The reacting Si atom gains F, and the O atom from which it parts gains CHF₂.", "where_the_product's_search_began": "directly", "bonds_to_form": ["Si85–F150", "O78–C148"], "bonds_to_break": ["F150–C148", "Si85–O78"]}, "outcome": "No path for this step was found, so the barrier is unknown. The search ended thus: “The search with the potential found no path.” The product is the lowest that a separate search with the potential found, relaxed by DFT.", "values": [{"quantity": "barrier", "definition": "No path was found.", "eV": null}, {"quantity": "reaction energy", "definition": "The energy of the products apart less that of the reactants apart. It's negative where the step releases energy.", "eV": {"r²SCAN+rVV10": 0.05, "HSE06-D3(BJ)": 0.15, "rev-vdW-DF2": -0.01, "RPBE": -0.29}, "agreement": "The slab's 3 methods with dispersion lie on both sides of zero, and span 0.16 eV. RPBE, without dispersion, has the opposite sign to r²SCAN+rVV10.", "zero_point_term_to_add_eV": {"r²SCAN+rVV10": 0.0}}], "states": {"about": "All of these are r²SCAN+rVV10's, unless a key names another method. An atom's number is its place in the cell, and a bonded neighbour is any atom within about 1.3 times the sum of the covalent radii, which at a saddle can be a mere contact. Stiff vibrations are the harmonic ones above 1300 cm⁻¹, of the atoms around the reacting bonds alone. A slab's gap and edges are those of the whole thin slab at its k-points, surface states and underside included, so they aren't the material's own. Where a molecule has no bound empty level, its LUMO is a state of its box. The dipole is the whole cell's, and is positive where its positive end is on top. Bader's charges are from VASP's smooth valence density, in basins that critic2 found, and in tests lay up to 0.23 e from those of our DFT code (about 6% of Si's, and 10% of H's). ", "in_order": [{"state": "the surface before the step", "is": "a minimum", "lengths_Å": {"Si85–O78": 1.58}, "bonded_neighbours_Å": {"O78": "Si85 1.58, Si66 1.62", "Si85": "F145 1.57, F146 1.58, F144 1.60, O78 1.58"}, "bader_charges_e": {"O78": -1.63, "Si85": 3.29}, "gap_eV": {"r²SCAN+rVV10": 6.26, "HSE06-D3(BJ)": 7.45}, "band_edges_from_the_vacuum_eV": {"r²SCAN+rVV10": {"highest_filled": -8.18, "lowest_empty": -1.93}, "HSE06-D3(BJ)": {"highest_filled": -9.12, "lowest_empty": -1.67}}, "dipole_e_Å": -0.07, "angles_deg": {"Si85–O78–Si66": 161}}, {"state": "the arriving gas", "is": "a molecule of CHF₃", "lengths_Å": {"F150–C148": 1.34}, "stiff_vibrations_per_cm": [1368, 1372, 3106], "bonded_neighbours_Å": {"C148": "H149 1.09, F150 1.34, F152 1.34, F151 1.34", "F150": "C148 1.34"}, "bader_charges_e": {"C148": 1.88, "F150": -0.67}, "homo_lumo_gap_eV": {"r²SCAN+rVV10": 9.81, "HSE06-D3(BJ)": 10.62}}, {"state": "the surface after the step", "is": "a minimum", "lengths_Å": {"O78–C148": 1.33}, "stiff_vibrations_per_cm": [1324, 1375, 3154], "bonded_neighbours_Å": {"O78": "C148 1.33, Si66 1.64", "C148": "H149 1.09, O78 1.33, F151 1.37, F152 1.39"}, "bader_charges_e": {"O78": -1.42, "C148": 1.78}, "gap_eV": {"r²SCAN+rVV10": 6.27, "HSE06-D3(BJ)": 7.45}, "band_edges_from_the_vacuum_eV": {"r²SCAN+rVV10": {"highest_filled": -8.03, "lowest_empty": -1.76}, "HSE06-D3(BJ)": {"highest_filled": -8.96, "lowest_empty": -1.51}}, "dipole_e_Å": 0.05}, {"state": "the leaving gas", "is": "a molecule of SiF₄", "lengths_Å": {"Si85–F150": 1.56}, "bonded_neighbours_Å": {"Si85": "F146 1.56, F145 1.56, F144 1.56, F150 1.56", "F150": "Si85 1.56"}, "bader_charges_e": {"Si85": 3.3, "F150": -0.82}, "homo_lumo_gap_eV": {"r²SCAN+rVV10": 10.5, "HSE06-D3(BJ)": 11.51}}]}, "structures": {"about": "Positions in Å of the reacting groups and the atoms that hold them, with the vacuum along +z. The minima and saddles are r²SCAN+rVV10's. The slab is periodic in its plane, so two bonded atoms may be printed a cell apart.", "the surface before the step": "Si66 4.15 0.95 12.48; O78 3.81 -0.02 13.74; Si85 3.01 -0.80 14.86; F144 3.99 -0.86 16.12; F145 2.75 -2.31 14.56; F146 1.77 -0.02 15.46", "the surface after the step": "Si66 4.17 0.94 12.46; O78 3.95 -0.22 13.60; C148 3.42 -0.21 14.83; H149 2.38 0.10 14.89; F151 3.55 -1.46 15.36; F152 4.16 0.62 15.66"}, "run_times": ["r²SCAN+rVV10 relaxation in VASP, with the learned potential PET-MAD choosing the steps (145 atoms): 900 s on 16 vCPUs (AMD EPYC).", "r²SCAN+rVV10 single point in VASP, after a rough start in RPBE, 10 runs (145 to 147 atoms): 233 to 443 s each on 32 vCPUs (AMD EPYC, Intel Xeon).", "search for the lowest product with the learned potential PET-MAD and D3(BJ), 2 runs (147 to 152 atoms): 633 to 991 s each on 16 vCPUs (AMD EPYC).", "r²SCAN+rVV10 relaxation in VASP, with the learned potential PET-MAD choosing the steps, 9 runs (145 to 147 atoms): 313 to 869 s each on 32 vCPUs (AMD EPYC, Intel Xeon).", "r²SCAN+rVV10 relaxation of a molecule in VASP, with the learned potential PET-MAD choosing the steps, 4 runs (2 to 5 atoms): 112 to 305 s each on 8 vCPUs (AMD EPYC).", "r²SCAN+rVV10 single point of a molecule in VASP, after a rough start in RPBE, 4 runs (2 to 5 atoms): 82 to 153 s each on 8 vCPUs (AMD EPYC).", "relaxations with the learned potential PET-MAD and D3(BJ) (147 atoms): 961 s on 8 vCPUs (AMD EPYC).", "search for the step's paths with the learned potential PET-MAD and D3(BJ), 2 runs (152 atoms): 12,889 to 24,143 s each on 16 vCPUs (AMD EPYC).", "starts for a second search with the learned potential PET-MAD and D3(BJ), 2 runs (152 atoms): 536 to 542 s each on 8 vCPUs (AMD EPYC, Intel Xeon).", "searches for saddles and their ends with a learned potential, and not DFT, 2 runs (152 atoms): 373 to 379 s each on one shared H100.", "first guesses at the step's saddles with the learned potential PET-MAD and D3(BJ) (152 atoms): 829 s on 16 vCPUs (AMD EPYC).", "relaxations with a learned potential, and not DFT (147 atoms): 34 s on one shared H100.", "checks of the proposed structures with the learned potential PET-MAD and D3(BJ) (152 atoms): 60 s on 8 vCPUs (AMD EPYC).", "rev-vdW-DF2 single point of a molecule in VASP, after a rough start in RPBE, 2 runs (5 atoms): 32 to 44 s each on 8 vCPUs (AMD EPYC, Intel Xeon).", "RPBE single point of a molecule in VASP, after a rough start in RPBE, 2 runs (5 atoms): 15 to 19 s each on 8 vCPUs (AMD EPYC, Intel Xeon).", "HSE06-D3(BJ) single point of a molecule in VASP, after a rough start in RPBE, 2 runs (5 atoms): 27 to 35 s each on 8 vCPUs (AMD EPYC, Intel Xeon).", "rev-vdW-DF2 single point in VASP, after a rough start in RPBE, 2 runs (147 atoms): 311 to 318 s each on 16 vCPUs (AMD EPYC, Intel Xeon).", "RPBE single point in VASP, after a rough start in RPBE, 2 runs (147 atoms): 157 to 297 s each on 16 vCPUs (AMD EPYC).", "HSE06-D3(BJ) single point in VASP, after a rough start in RPBE, 2 runs (147 atoms): 563 to 697 s each on 32 vCPUs (AMD EPYC).", "r²SCAN+rVV10 force constants by finite differences in VASP, 2 runs (147 atoms): 2,568 to 7,303 s each on 32 vCPUs (AMD EPYC, Intel Xeon).", "r²SCAN+rVV10 force constants by finite differences in VASP, 2 runs (5 atoms): 644 to 660 s each on 8 vCPUs (AMD EPYC)."]}